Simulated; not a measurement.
{"formula": "ScAl2F9", "space_group": "P-3m1", "property": "Seebeck coefficient against doping and temperature", "of": {"carriers": "holes"}, "method": {"name": "Boltzmann equation at a constant relaxation time, on HSE06's bands with spin–orbit coupling, as our own script fitted them to its levels and r²SCAN's", "program": "The DFT code and BoltzTraP2 26.3.1", "known_error": "In our only tests with gaps over 1 eV in r²SCAN, on three oxides and TiCoSb, whose gaps reach 2.2 eV, it fell short of all 14 measured coefficients, typically by a third."}, "notes": ["BoltzTraP2 interpolated the bands from 188 k-points that symmetry leaves distinct, and misses further points near the edges by about 2 meV.", "Each mass is that of one parabolic band with as many holes and the same conductivity or Seebeck coefficient.", "The values without an axis are for grains of all orientations side by side.", "While one sign of carrier conducts, the coefficient depends on how the relaxation time changes with energy, and not on its length. The second set of values has scattering in proportion to the density of states, which in doped crystals missed measurements by more, nearly always falling short, and sometimes had the wrong sign.", "Doping only moves the Fermi level in the static crystal's bands, which is crude at 10²¹ per cm³. Phonon drag and polarons are left out, and whether the crystal can be so doped or so heated isn't calculated.", "The remaining notes are on the crystal's structure and ground state.", "The gap of a halide in r²SCAN is typically 25 to 35% too narrow, by our tests."], "caution": "Some of these results are doubtful; see the notes after them.", "values": {"net_doping_per_cm3": [1e+18, 1e+19, 1e+20, 1e+21], "seebeck_coefficient_microvolt_per_K": {"300 K": [807, 609, 411, 214], "600 K": [858, 660, 461, 262], "900 K": [888, 689, 491, 292]}, "seebeck_coefficient_with_scattering_by_density_of_states_microvolt_per_K": {"300 K": [784, 586, 389, 202], "600 K": [849, 651, 453, 255], "900 K": [880, 681, 483, 284]}, "seebeck_coefficient_by_axis_microvolt_per_K": {"a": {"300 K": [808, 610, 411, 214], "600 K": [860, 662, 464, 265], "900 K": [891, 692, 494, 295]}, "c": {"300 K": [806, 608, 410, 212], "600 K": [853, 655, 456, 257], "900 K": [880, 682, 484, 284]}}, "conductivity_over_relaxation_time_1e18_per_ohm_m_s": {"300 K": [0.0084, 0.084, 0.83, 8.3], "600 K": [0.0076, 0.076, 0.76, 7.5], "900 K": [0.0069, 0.069, 0.68, 6.7]}, "conductivity_over_relaxation_time_by_axis_1e18_per_ohm_m_s": {"a": {"300 K": [0.0086, 0.086, 0.86, 8.5], "600 K": [0.008, 0.08, 0.79, 7.9], "900 K": [0.0072, 0.072, 0.72, 7.1]}, "c": {"300 K": [0.0079, 0.079, 0.79, 7.8], "600 K": [0.007, 0.07, 0.7, 6.9], "900 K": [0.0061, 0.061, 0.61, 6.0]}}, "fermi_level_below_the_valence_band_top_eV": {"300 K": [-0.18, -0.12, -0.06, 0.01], "600 K": [-0.41, -0.29, -0.17, -0.04], "900 K": [-0.65, -0.47, -0.29, -0.11]}, "conductivity_mass_in_electron_masses": {"300 K": [3.4, 3.4, 3.4, 3.4], "600 K": [3.7, 3.7, 3.7, 3.7], "900 K": [4.1, 4.1, 4.1, 4.2]}, "seebeck_mass_in_electron_masses": {"300 K": [11, 11, 11, 11], "600 K": [8.4, 8.4, 8.4, 8.1], "900 K": [7.0, 7.1, 7.0, 6.9]}, "highest_power_factor_over_relaxation_time_1e10_W_per_m_K2_s": {"300 K": 38, "600 K": 52, "900 K": 58}, "doping_at_that_power_factor_per_cm3": {"300 K": 1e+21, "600 K": 1e+21, "900 K": 1e+21}, "seebeck_coefficient_at_that_power_factor_microvolt_per_K": {"300 K": 214, "600 K": 262, "900 K": 292}, "gap_of_these_bands_eV": 9.3}, "structure": {"cell": {"a": 5.269, "c": 6.531}, "sites": [["Sc", "1a", 0, 0, 0], ["Al", "2d", "1/3", "2/3", 0.3471], ["F", "3f", 0.5, 0, 0.5], ["F", "6i", 0.1749, 0.8251, 0.1843]], "relaxed_in": "r²SCAN", "starting_structure": "a calculated one, made by putting other elements into a structure from the Materials Project or the Crystallography Open Database and relaxing it with the learned potential PET-OMat"}, "ground_state": {"method": "r²SCAN", "program": "dft", "energy_above_hull_meV_per_atom": 15, "magnetic_order": "none"}, "notes_on_the_results": {"notes": ["The bands are r²SCAN's, corrected by a fit to HSE06's own levels at 43 k-points. Near the edges the fit misses a point that is left out of it by about 2 meV, on average.", "The bands have a gap of 9.30 eV, against a gap of 7.44 eV in r²SCAN with spin–orbit coupling.", "Within 0.3 eV of their top, the valence bands have maxima at A (one valley, shared by 2 bands) and at A (one valley, 0.04 eV lower). Valleys with a barrier of under 15 meV between them count as one.", "The highest power factor is sought among the dopings of 10¹⁷ to 10²¹ per cm³ that give the coefficient the carriers' own sign, and leave the Fermi level within 0.5 eV of the gap. At 300, 600 and 900 K it is still rising at one of those limits."]}, "run_times": {"this_property": ["r²SCAN+SOC single point with band energies, 4 runs (12 atoms, 72 k-points): from 7 s (bands at 38 k-points) to 13 s (bands at 95 k-points) on 16 vCPUs (AMD EPYC), summing to 40 s.", "Gaussian-process model of a hybrid's correction to the bands, 3 runs: 1 to 2 s each on 4 vCPUs (AMD EPYC), summing to 5 s.", "HSE06+SOC single point with band energies, 2 runs (12 atoms, 36 k-points, light settings): 78 s (bands at 20 k-points) and 79 s (bands at 16 k-points) on 16 vCPUs (AMD EPYC).", "BoltzTraP2, band interpolation and Boltzmann transport (12 atoms, 16 bands, 188 irreducible k-points): 5 s on 4 vCPUs (AMD EPYC).", "BoltzTraP2, band interpolation and search for valleys (12 atoms, 16 bands, 188 irreducible k-points): 2 s on 4 vCPUs (AMD EPYC).", "Together these used 53 vCPU-minutes."]}}